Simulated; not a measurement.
{"film": "Rh", "face": "Rh(111)", "precursor": "[RhCl(CO)2]2", "co_reactants": ["NH3"], "about": "A calculated cycle of thermal atomic layer deposition (ALD), in growth on one face of the film itself, so it says nothing of nucleation on another material. Its values are calculated, and use a measurement only where they say so. The precursor and the process may never have been tried, and volatility wasn't calculated. * marks an adsorbed species, (g) a gas and (s) a solid. Formulas show which atoms are joined, and no multiple bonds.", "caveat": "In rev-vdW-DF2's tests of this slab with Cl, CO and an adatom, a finer k-mesh than the energies' moved an energy of adsorption by up to 0.01 eV (0.6%), a wider cell (where the site was the same) by 0.04 eV (2.1%), and more held layers by 0.06 eV (3.0%), where the percentages are of those energies' mean size. The clean slab has no moment in rev-vdW-DF2, but r²SCAN+rVV10 has a magnetic state that is 3 meV an atom lower, which isn't used.", "series": ["Thermal ALD on Rh(111) with NH3, in which the metal's precursor changes", "Thermal ALD on Rh(111) from [RhCl(CO)2]2, in which the co-reactant changes", "Thermal ALD from [RhCl(CO)2]2 and NH3, in which the film or its face changes"], "conditions": "[RhCl(CO)2]2 at 10 Pa for 2 s, then NH3 at 100 Pa for 10 s, each followed by 5 s in vacuum. Single RhCl(CO)2 units are in equilibrium with larger molecules, which are taken to land as such units with no barrier.", "method": {"slab": "The slab was cut from the crystal at rev-vdW-DF2's lattice (a = 3.811 Å), and is 6.6 Å thick, with its lowest 50% of atoms held.", "dft": "Plane-wave PAW DFT in our DFT code. Each adsorbed fragment and each step was calculated alone on a slab about 11 to 14 Å wide. Learned potentials proposed poses and paths, and rev-vdW-DF2 gave the structures and the adsorbates' harmonic vibrations. r²SCAN+rVV10, optB88-vdW and RPBE are single points on those. optB88-vdW is close kin to rev-vdW-DF2, so their agreement shows little. RPBE has no dispersion, and can leave a molecule unbound on those structures, which acts as a false barrier to its landing, so its kinetics means little for bulky precursors.", "network": "The steps were listed by rule: the loss of each ligand, the scissions of small fragments, chosen transfers of H and of ligands, and the ways to volatile products. A step outside that list may be faster. A metal complex or silane that any of our cycles doses is taken only in the pose in which it lands, even where a step makes it on the face. Some have a form that is lower by 0.2 to about 2 eV, so such a step can be far too slow. No step here joins C* to C2*, which can matter. ", "rates": "Harmonic transition-state theory, on the adsorbates' own modes less a saddle's lowest, with those under 50 cm⁻¹ raised to that, and ideal gases with their full entropy. There's no tunnelling, and equivalent paths count once. Diffusion and a molecule's landing in its adsorbed state are assumed to have no barrier. An atom joins or leaves a solid, with no barrier, as a bare adatom. On a flat face a lone one usually lies well above the solid, so the last ligand may leave more easily at a real step or island. A metal atom can also do so with one of the face's O, as at a kink, and in a further run with one halogen. Either can give etching, which may or may not be real. Where DFT's layers of a compound film's own elements, or of Al or Zn, gather into islands, atoms also pass straight between those and the solids, which can speed etching as well as growth, though a step's values are a lone adatom's. Other atoms first have to leave theirs.", "simulation": "Our own mean-field rate equations, with 15 sites a nm² and nothing fitted to measurements, ran from the clean face for up to 100 cycles. Residues can go on building up for thousands, so even a growth that isn't marked as still changing may later fall, or stop. By-products never return, one with a metal, Si or B but no C or H leaves no faster than its vapour pressure in that functional allows (where it isn't also a reactant, and the calculated solids and 100 Pa of O2 can make it up; RPBE's is often many powers of ten above the others', and can give false etching), and the face keeps its structure. In a cycle, residues stay on top and block the face, and a solid that their chemical potentials favour is only noted. The precursor was also run by itself, on the steps that all its cycles on this face share, and once more with its metal's carbides, nitrides, oxides and phosphides free to grow and one atomic layer of the film within reach. Any carbon of its own can also become graphite, with no barrier, in a third such run, and in no other. In those three its own O, and its N except on a nitride, are crowded as its other fragments are. No other solid has a surface of its own, so the model can miss the growth of an oxide that ends a real window. The cycles ended sooner only where they repeated exactly, or were very slow to integrate. Any others are marked as still changing if their deposit varied by over 5% plus 0.005 atoms a nm² in the last 30, unless they swing. A swing's mean can depend on the time steps. Bare foreign adatoms that are under 1e-20 a site name no solid, unless the face also holds islands of them, or bare carbon chains. A gas whose solids weren't calculated is assumed to have another halide's vapour pressure: RhCl3 takes RhI3's. In rev-vdW-DF2 at 300 °C, 37 pairs of one metal's like chlorides, bromides and iodides, of which at least one was under 100 Pa, differed by a mean 0.8 powers of ten (6% of the free energy of vaporisation), and Mo's and Rh's fluorides by up to 4.", "crowding": "A fragment's binding weakens as in DFT's layers of it, or of one with the same two or more atoms other than H, and steeply beyond the densest, which a small cell can make too sharp for a large ligand. Any other, and NH3, is raised by the layer's spreading pressure times its van der Waals footprint, and if it's volatile by at most its binding. Any attraction in DFT's layers is left out, unless single atoms gather into islands. A gas with a calculated vapour pressure counts as volatile above 1e-4 Pa, a sharp switch that can itself start or stop the growth. Only this cycle's own layers lend their curves, so another cycle on this face may crowd the same fragment differently. A molecule that may lie on top of the layer takes almost no room, so one that evaporates slowly can pile up past a layer. A metal complex's saddle is raised as its reactants are, and any other by the mean of its two sides. There are no hydrogen bonds between unlike species, so NH3 and H2O are hindered too much. In 5678 of our rev-vdW-DF2 calculations of a fragment or a saddle in a layer of another, made after this rule was chosen, the mean rise was 0.52 eV, and 0.80 eV by this rule, whose mean error was 0.50 eV (77% of the rises' mean size). 40% of those layers were of O, CO, Cl or F, and 75% on pure metals. A full layer can jam, since a step's products need their whole size in it, which can give a false lack of growth. Growth can be very sensitive to those sizes: making one residue 7% smaller cut one cycle's a hundredfold, and giving fragments that differ only in H their own sizes, in place of one, moved some onsets by over 200 K, in several functionals alike. The model also assumes that H crowds only H, that bare metal atoms crowd only each other, that a co-reactant's own O, N, halogen, Si, B, Al or Zn species crowd only each other (but for O beside a halide or oxide precursor), and that all the rest crowd each other. In DFT's layers those groups do crowd each other. The assumption stands in for a real layer's defects and for reactions on top of it, so the groups' amounts can add up to more than a real face holds. One further run has a single group."}, "checks_against_measurements": ["This model missed our pass mark against published processes (70% of each outcome right, and temperatures within 50 K, better than guessing their median and 75% in order). So did an earlier version, whose cases guided its changes. It ran at its own doses, on flat faces, and is fitted to no case, but wasn't built blind to any. Growth counted, self-limited or not, at any temperature that the paper tried, unless one foreign solid stayed favoured. The figures are rev-vdW-DF2's. Its new cases are too few for a pass. Of 6 processes that grew the metal, it grew it in 3, but all of those are just old cases with one more dose. In 6 that grew an oxide or a nitride, it grew no metal, but nothing else either. For 7 precursors, its temperatures of decomposition were a mean 219 K from the published ones (42% of the absolute temperature; +162 K with its sign), or 120 K (23%; +40 K) if their carbon can become graphite, against 85 K for guessing their median. Many of the published ones are only upper bounds, and one is disputed. On the old cases, which are no test of the changes, it grew the metal in 19 of the 24 that did (RPBE in 4, and rev-vdW-DF2 in 2 if every adsorbate crowds every other), and wrongly in 3 of the 11 that didn't. It was off by 78 K (16%; +58 K) in 18 lowest reported temperatures of growth, against 47 K for guessing, and by 267 K (50%; +255 K) in 8 of decomposition, or 126 K (24%; +37 K) with graphite, against 86 K. Temperatures outside 50 to 650 °C count as those ends, and without graphite 9 of the 15 precursors didn't decompose below 650 °C. Most of the processes that grew the metal burn the ligands of Ru, Rh or Ir, and none confirms the model's growth from a chloride, or of a silicide or an aluminide.", "Against the tabulated enthalpies of 26 whole reactions of 12 precursors (halides, carbonyls and RuO₄), for each molecule of precursor, the mean absolute error was 1.57 eV (47% of the mean size) in rev-vdW-DF2, 1.59 (47%) in r²SCAN+rVV10, 1.94 (57%) in optB88-vdW and 1.76 (52%) in RPBE. Every one was too far uphill in every method, so the methods' spread doesn't show this error. VASP repeated three of them in all but RPBE, and was a further 0.05 to 0.36 eV uphill (2% to 13% of the error). In rev-vdW-DF2, 93 differences between them of over 0.3 eV (5.1 on average) were 15% off, and 95% had the right sign. So rev-vdW-DF2 missed our pass mark (0.5 eV and 15%). For 3 that burn two precursors' ligands, the mean absolute error was 5.53 eV (8.9% of the mean size) in rev-vdW-DF2, 4.46 (7.1%) in r²SCAN+rVV10, 5.67 (9.1%) in optB88-vdW and 4.88 (7.8%) in RPBE. So rev-vdW-DF2 missed our pass mark (the same).", "Against 15 barriers of small molecules on Ru, Rh, Ir and NiAl, derived from measurements (three are those of functionals that match molecular beams, one of them RPBE), the mean absolute error was 0.41 eV (46% of the mean size) in rev-vdW-DF2, 0.50 (55%) in r²SCAN+rVV10, 0.35 (39%) in optB88-vdW and 0.16 (18%) in RPBE. On average rev-vdW-DF2 put the 7 from the gas 0.56 eV (77%) too low, the 5 splittings on the surface 0.29 eV (31%) too low and the 3 recombinations 0.28 eV (22%) too high. In rev-vdW-DF2, 29 differences between them of over 0.2 eV (0.87 on average) were 58% off, and 86% had the right sign. So rev-vdW-DF2 missed our pass mark (0.2 eV and 25%, with differences under 50% off and 85% right in sign). RPBE met it. Trends between faces are barely tested. No measured case had a halogen, a precursor or a large ligand, or was on Mo or a silicide.", "Against 9 binding energies of H, O and small molecules on Ru, Rh and Ir, derived from measurements, the mean absolute error was 0.33 eV (29% of the mean size) in rev-vdW-DF2, 0.49 (43%) in r²SCAN+rVV10, 0.33 (29%) in optB88-vdW and 0.29 (25%) in RPBE. In rev-vdW-DF2, all of them were too strong. RPBE's error is mostly that of NH₃ and two alkanes, which it binds too weakly or not at all. In rev-vdW-DF2, 7 differences between them of over 0.2 eV (0.61 on average) were 25% off, and 100% had the right sign. So rev-vdW-DF2 missed our pass mark (0.2 eV and 25%, with differences under 50% off and 85% right in sign). Trends between faces are barely tested. No measured case had a halogen, a precursor or a large ligand, or was on Mo or a compound."], "this_network": {"fragments": 57, "steps": {"with a saddle": 88, "with no saddle on their lowest proposed path": 3, "with an estimated top": 2, "dropped, since a fragment of theirs falls apart by itself": 1, "left out for want of a value": 1}, "layers": 17, "left_out": ["NH3* + Cl* → NH2* + HCl*"]}, "how_steps_are_given": "Each functional's list is the reaction energy and the barrier (electronic, in eV), and log10 of the rate constant per second at 200, 300 and 400 °C. All are for the bare face, and count from reactants that lie apart, so crowding changes them. A rate is the constant times each reactant's coverage, and a landing's is for one site at its dose's pressure. The bonds and the prefactor are rev-vdW-DF2's, and the prefactor goes with the electronic barrier at 300 °C. The lists of fastest steps rank only scissions, chosen transfers and desorption, and not additions or most other reverse steps, which may be faster.", "cycle": {"simulation": "rev-vdW-DF2's at 250 °C", "outcome": "unlimited growth", "its last cycle's balance for each Rh atom, to two figures, without traces but with side reactions, which an endless supply of gas can make huge": "RhCl(CO)2(g) + 0.067 NH3(g) → Rh(s) + 0.4 Cl2(g) + 2 CO(g) + 0.2 HCl(g)", "doubt": "For its gases to leave at 250 °C, the model's crowding has to weaken their binding: Cl2's by at least 2.6 eV. On a real face they may stay, or react in another way.", "route": "One closed route along that cycle's net flows, for one unit of Rh. Others run beside it, so its net reaction needn't be the balance. On balance this route takes up no NH3.", "net": {"reaction": "RhCl(CO)2(g) → Rh(s) + 1/2 Cl2(g) + 2 CO(g)", "electronic energy, and free energy at 200, 300 and 400 °C with each gas at 1 bar, in eV": {"rev-vdW-DF2": [1.33, 0.39, 0.22, 0.04], "r²SCAN+rVV10": [1.46, 0.52, 0.35, 0.18], "optB88-vdW": [1.31, 0.38, 0.2, 0.03], "RPBE": [1.7, 0.77, 0.59, 0.42]}, "agreement": "The functionals agree on the sign at 300 °C, where they differ by up to 0.39 eV, or 115% of its mean size.", "by_other_methods": {"about": "Enthalpy at 298 K, partly from measurement. The gases and the solid's free atoms are in each method, in Gaussians, with rev-vdW-DF2's vibrations. The atoms condense by their elements' measured enthalpies of sublimation (CRC Handbook, 2000), and a compound forms from its elements in rev-vdW-DF2. It has no spin–orbit coupling, whose lowering of a heavy atom would put deposition further downhill. No rate or simulation uses it. Against the tabulated enthalpies of 12 reductions of gaseous halides and oxides by H₂, the mean absolute error was 0.46 eV (20% of the mean size) in ωB97M-V, 0.55 (23%) in ωB97M(2) and 0.35 (15%) in CCSD(T). So ωB97M-V missed our pass mark (0.5 eV and 15%). On the 26 reactions by which the slabs' methods were checked, the mean absolute error was 0.72 eV (21% of the mean size) in ωB97M-V, 0.85 (25%) in ωB97M(2) and 0.32 (9.4%) in CCSD(T). On the 3 that burn ligands, the mean absolute error was 1.68 eV (2.7% of the mean size) in ωB97M-V, 1.68 (2.7%) in ωB97M(2) and 0.32 (2.1%) in CCSD(T) (on the 1 that gave a value). No scored case had Rh or Ir.", "enthalpy_at_25_°C_eV": {"CCSD(T)": 0.54, "ωB97M-V": 0.2, "ωB97M(2)": 0.73}}}, "doses": [{"dose": "[RhCl(CO)2]2", "sum": "RhCl(CO)2(g) + 3 Cl* → RhCl3* + 1/2 Cl2(g) + 2 CO(g)", "steps": [{"step": "RhCl(CO)2(g) → RhCl(CO)2*", "rev-vdW-DF2": [-3.58, 0.0, -1.6, 0.5, 2.0], "r²SCAN+rVV10": [-4.14, 0.0, -2.8, -0.5, 1.1], "optB88-vdW": [-3.53, 0.0, -1.8, 0.4, 1.8], "RPBE": [-1.92, 0.0, 1.5, 3.0, 3.6]}, {"step": "RhCl(CO)2* → RhCl(CO)* + CO*", "rev-vdW-DF2": [-0.39, 0.29, 10.1, 10.6, 11.0], "r²SCAN+rVV10": [-0.37, 0.31, 9.8, 10.4, 10.8], "optB88-vdW": [-0.37, 0.27, 10.2, 10.7, 11.1], "RPBE": [-0.46, 0.26, 10.4, 10.9, 11.2], "bonds_at_the_saddle": "Rh–C 2.51 Å", "log10_prefactor": 13.1}, {"step": "RhCl(CO)* → RhCl* + CO*", "rev-vdW-DF2": [0.47, 0.49, 7.5, 8.4, 9.0], "r²SCAN+rVV10": [0.51, 0.51, 7.3, 8.2, 8.9], "optB88-vdW": [0.5, 0.53, 7.1, 8.1, 8.7], "RPBE": [0.54, 0.63, 6.1, 7.2, 8.0], "bonds_at_the_saddle": "Rh–O 2.75 Å", "log10_prefactor": 12.7}, {"step": "RhCl* + Cl* → RhCl2*", "rev-vdW-DF2": [-0.17, 0.15, 11.1, 11.4, 11.6], "r²SCAN+rVV10": [-0.16, 0.16, 11.0, 11.3, 11.5], "optB88-vdW": [-0.18, 0.13, 11.3, 11.6, 11.7], "RPBE": [-0.17, 0.12, 11.5, 11.7, 11.8], "bonds_at_the_saddle": "Rh–Cl 3.07 Å", "log10_prefactor": 12.7}, {"step": "RhCl2* + Cl* → RhCl3*, with no saddle by assumption", "note": "Many starts of RhCl3* fell apart as they relaxed on the learned potential PET-MAD, so the simulation lets it split and rejoin with no saddle, beside any path that has one. DFT didn't test that.", "reaction_energy_eV": {"rev-vdW-DF2": 0.32, "r²SCAN+rVV10": 0.42, "optB88-vdW": 0.25, "RPBE": 0.26}}, {"step": "CO* → CO(g)", "times": "2", "rev-vdW-DF2": [2.1, 2.1, -5.7, -1.9, 0.7], "r²SCAN+rVV10": [2.3, 2.3, -7.8, -3.7, -0.8], "optB88-vdW": [2.0, 2.0, -4.6, -1.0, 1.5], "RPBE": [1.58, 1.58, -0.2, 2.7, 4.6], "log10_prefactor": 16.6}, {"step": "2 Cl* → Cl2(g)", "times": "1/2", "note": "No minimum was found for Cl2*, whose pieces stand for it.", "rev-vdW-DF2": [4.38, 4.38, -30.0, -22.0, -16.4], "r²SCAN+rVV10": [5.01, 5.01, -36.7, -27.6, -21.2], "optB88-vdW": [4.31, 4.31, -29.2, -21.4, -15.9], "RPBE": [3.31, 3.31, -18.7, -12.7, -8.5], "log10_prefactor": 16.4}]}, {"dose": "NH3", "sum": "RhCl3* → Rh(s) + 3 Cl*", "steps": [{"step": "RhCl3* → RhCl2* + Cl*, with no saddle by assumption", "note": "Many starts of RhCl3* fell apart as they relaxed on the learned potential PET-MAD, so the simulation lets it split and rejoin with no saddle, beside any path that has one. DFT didn't test that.", "reaction_energy_eV": {"rev-vdW-DF2": -0.32, "r²SCAN+rVV10": -0.42, "optB88-vdW": -0.25, "RPBE": -0.26}}, {"step": "RhCl2* → RhCl* + Cl*", "rev-vdW-DF2": [0.17, 0.32, 9.2, 9.8, 10.2], "r²SCAN+rVV10": [0.16, 0.32, 9.2, 9.8, 10.2], "optB88-vdW": [0.18, 0.31, 9.3, 9.9, 10.3], "RPBE": [0.17, 0.29, 9.5, 10.1, 10.5], "bonds_at_the_saddle": "Rh–Cl 3.07 Å", "log10_prefactor": 12.6}, {"step": "RhCl* → Rh* + Cl*", "rev-vdW-DF2": [-0.02, 0.23, 10.1, 10.5, 10.8], "r²SCAN+rVV10": [-0.03, 0.24, 10.0, 10.4, 10.8], "optB88-vdW": [0.03, 0.26, 9.7, 10.2, 10.6], "RPBE": [0.07, 0.32, 9.2, 9.7, 10.2], "bonds_at_the_saddle": "Rh–Cl 2.86 Å", "log10_prefactor": 12.5}, {"step": "Rh* → Rh(s)", "reaction_energy_eV": {"rev-vdW-DF2": -1.55, "r²SCAN+rVV10": -1.62, "optB88-vdW": -1.47, "RPBE": -1.36}}]}]}, "competing_reactions": {"fastest_steps_of_each_reactant_and_ligand": {"RhCl(CO)2*": [{"step": "RhCl(CO)2* → RhCl(CO)* + CO*", "values": "as above"}, {"step": "RhCl(CO)2* → Rh(CO)2* + Cl*", "rev-vdW-DF2": [-0.25, 0.23, 10.1, 10.5, 10.8], "r²SCAN+rVV10": [-0.31, 0.25, 9.9, 10.3, 10.7], "optB88-vdW": [-0.15, 0.24, 10.1, 10.5, 10.8], "RPBE": [-0.09, 0.19, 10.5, 10.9, 11.1], "bonds_at_the_saddle": "Rh–Cl 3.29 Å", "log10_prefactor": 12.6}, {"step": "RhCl(CO)2* + H* → Rh(CO)2* + HCl*", "note": "Its lowest proposed path only rose, with no saddle, so the barrier is a lower bound for that path.", "rev-vdW-DF2": [1.27, 0.7], "r²SCAN+rVV10": [1.42, 1.99, -5.5, -1.8, 0.8], "optB88-vdW": [1.28, 1.62, -1.6, 1.5, 3.6], "RPBE": [1.2, 1.36, 1.2, 3.8, 5.5], "log10_prefactor": 15.7}, {"step": "RhCl(CO)2* → RhCl(CO)2(g)", "rev-vdW-DF2": [3.58, 3.58, -19.3, -12.8, -8.3], "r²SCAN+rVV10": [4.14, 4.14, -25.3, -17.7, -12.5], "optB88-vdW": [3.53, 3.53, -18.9, -12.4, -8.0], "RPBE": [1.92, 1.92, -1.7, 1.7, 4.1], "log10_prefactor": 18.6}], "NH3*": [{"step": "NH3* → NH3(g)", "rev-vdW-DF2": [1.14, 1.14, 4.3, 6.2, 7.5], "r²SCAN+rVV10": [1.26, 1.26, 3.0, 5.1, 6.5], "optB88-vdW": [1.13, 1.13, 4.4, 6.2, 7.5], "RPBE": [0.59, 0.59, 10.1, 11.0, 11.6], "log10_prefactor": 16.2}, {"step": "NH3* + O* → NH2* + OH*", "rev-vdW-DF2": [0.42, 1.04, 2.2, 4.0, 5.2], "r²SCAN+rVV10": [0.34, 1.04, 2.1, 3.9, 5.2], "optB88-vdW": [0.44, 1.03, 2.2, 4.0, 5.3], "RPBE": [0.59, 1.06, 1.9, 3.7, 5.0], "bonds_at_the_saddle": "N–H 2.11 Å, H–O 0.99 Å", "log10_prefactor": 13.1}, {"step": "NH3* + NH* → 2 NH2*", "rev-vdW-DF2": [0.42, 1.15, 1.4, 3.3, 4.6], "r²SCAN+rVV10": [0.39, 1.19, 1.0, 4.3], "optB88-vdW": [0.41, 1.15, 1.4, 3.3, 4.6], "RPBE": [0.48, 1.18, 1.1, 3.1, 4.4], "bonds_at_the_saddle": "N–H 1.21 Å, H–N 1.38 Å", "log10_prefactor": 13.4}, {"step": "NH3* → NH2* + H*", "rev-vdW-DF2": [0.13, 1.37, -0.7, 1.6, 3.2], "r²SCAN+rVV10": [0.05, 1.38, -0.8, 1.5, 3.1], "optB88-vdW": [0.19, 1.42, -1.3, 1.1, 2.7], "RPBE": [0.29, 1.52, -2.3, 0.2, 2.0], "bonds_at_the_saddle": "N–H 1.43 Å", "log10_prefactor": 13.6}], "CO*": [{"step": "CO* → CO(g)", "values": "as above"}, {"step": "CO* → C* + O*", "rev-vdW-DF2": [0.96, 2.8, -16.9, -11.8, -8.2], "r²SCAN+rVV10": [0.79, 2.83, -17.2, -12.1, -8.4], "optB88-vdW": [1.0, 2.84, -17.4, -12.2, -8.5], "RPBE": [1.24, 3.04, -19.5, -13.9, -10.0], "bonds_at_the_saddle": "C–O 1.86 Å", "log10_prefactor": 12.8}]}, "the_precursor_alone": {"about": "One dose and purge of the precursor on the clean face at 400 °C, in rev-vdW-DF2's simulation.", "gases_given_off_less_taken_up_per_nm2": {"CO(g)": 460, "RhCl(CO)2(g)": -220, "Cl2(g)": 110, "[RhCl(CO)2]2(g)": -4.0, "Cl(g)": 0.0063}, "left_on_each_nm2": {"Cl*": 7.1}, "doubt": "For its gases to leave at 400 °C, the model's crowding has to weaken their binding: Cl2's by at least 2.1 eV. On a real face they may stay, or react in another way.", "one_of_its_routes": "RhCl(CO)2(g) → Rh(s) + 1/2 Cl2(g) + 2 CO(g)", "steps": [{"step": "RhCl(CO)2(g) → RhCl(CO)2*", "values": "as above"}, {"step": "RhCl(CO)2* → RhCl(CO)* + CO*", "values": "as above"}, {"step": "RhCl(CO)* → RhCl* + CO*", "values": "as above"}, {"step": "RhCl* → Rh* + Cl*", "values": "as above"}, {"step": "CO* → CO(g)", "times": "2", "values": "as above"}, {"step": "2 Cl* → Cl2(g)", "times": "1/2", "values": "as above"}, {"step": "Rh* → Rh(s)", "values": "as above"}]}, "by_thermodynamics": {"about": "Each reactant's most favourable overall reaction by itself or with the film, whatever its rate, among the calculated solids and this network's gases, by rev-vdW-DF2's free energy at 300 °C.", "[RhCl(CO)2]2": {"reaction": "[RhCl(CO)2]2(g) → 2 Rh(s) + 2 C(s) + 2 CO2(g) + Cl2(g)", "electronic energy, and free energy at 200, 300 and 400 °C with each gas at 1 bar, in eV": {"rev-vdW-DF2": [-0.03, -0.9, -1.07, -1.24], "r²SCAN+rVV10": [0.23, -0.64, -0.81, -0.98], "optB88-vdW": [0.19, -0.68, -0.85, -1.02], "RPBE": [0.94, 0.07, -0.1, -0.27]}, "agreement": "The functionals agree on the sign at 300 °C, where they differ by up to 0.97 eV, or 137% of its mean size."}, "NH3": {"reaction": "NH3(g) → 3/2 H2(g) + 1/2 N2(g)", "electronic energy, and free energy at 200, 300 and 400 °C with each gas at 1 bar, in eV": {"rev-vdW-DF2": [0.84, -0.01, -0.12, -0.24], "r²SCAN+rVV10": [0.99, 0.14, 0.03, -0.09], "optB88-vdW": [0.77, -0.08, -0.19, -0.31], "RPBE": [0.8, -0.05, -0.16, -0.28]}, "agreement": "The functionals disagree on the sign at 300 °C, where they differ by up to 0.22 eV, or 176% of its mean size."}}, "decomposition_in_the_gas": {"method": "Single points in Gaussian bases in our DFT code, on PBE0-D3(BJ) structures, for the single steps that a search with the learned potential OrbMol-v2 found likeliest. Saddles have transition-state theory's rates, and bonds that break without one a ceiling, from rejoining at every collision. The rates are for 10 Pa of the vapour in 100 Pa of N2, and are forward ones alone, so less is lost where the products rejoin. Surfaces, chains and routes of several steps aren't counted, and can be far faster. Against 5 measured rates of silanes' and aluminium alkyls' eliminations at high pressure, the rates were off by a mean factor of 18.1 in ωB97M-V, 19.8 in PBE0-D3(BJ) and 86.0 in r²SCAN-D4. As free-energy barriers, in ωB97M-V, 8 differences between them of over 0.2 eV (0.68 on average) were 29% off, and 100% had the right sign. So ωB97M-V missed our pass mark (tenfold, with differences under 50% off and 85% right in sign). No transition metal's rate was checked, nor the slowing at low pressure. These rates aren't in the simulation.", "[RhCl(CO)2]2": {"fastest_at_400_°C": "Rh2Cl2(CO)4 → Rh2Cl2(CO)3 + CO", "log10 of a ceiling on the calculated channels' forward rate per second at 200, 300 and 400 °C": {"ωB97M-V": [-3.2, 0.6, 3.3], "PBE0-D3(BJ)": [-6.4, -2.0, 1.1], "r²SCAN-D4": [-8.6, -3.8, -0.5], "ωB97M(2)": [-6.1, -1.8, 1.2]}, "notes_on_the_results": {"doubts": ["The splitting of Rh2Cl2(CO)4 isn't counted as decomposition. In ωB97M-V, under 0.1% of the formula units in 10 Pa are single RhCl(CO)2 at 100 °C, and 0.156% at 400 °C. The total lacks their reactions with each other, and the oligomers' own channels, but for a neutral ligand's loss."]}}, "NH3": {"fastest_at_400_°C": "NH3 → NH2 + H", "log10 of a ceiling on the calculated channels' forward rate per second at 200, 300 and 400 °C": {"ωB97M-V": [-38.2, -29.6, -23.6], "PBE0-D3(BJ)": [-36.8, -28.6, -22.7], "r²SCAN-D4": [-36.3, -28.1, -22.3], "ωB97M(2)": [-38.4, -29.8, -23.8], "CCSD(T)": [-37.9, -29.4, -23.5]}}}}, "simulated_growth": {"about": "Simulated every 25 °C. Growth is the metal's atoms a nm² in the last cycle, and counts from 0.15. It's unlimited, as in chemical vapour deposition, if it's over 30 or if a dose of the precursor by itself still deposits over a quarter as much after 200 to 1,900 s of it, on the shared steps, which lack any traps or routes that this cycle's add. That deposit may then still be changing, by tenfold or more. What one reactant deposits otherwise is named at about that share, and etching is a net loss of the metal. Such rates assume an endless supply of gas. Self-limited growth needn't be saturated, since the cycle may clear the residues that stop a reactant by itself. A window is where growth is self-limited, the metal's share of the deposit is within 9 at.% of the film's, the precursor doesn't go on depositing with its residues, and no foreign solid is named. One is named only if it's favoured at the end of every dose (in unlimited growth, of the precursor's), among the elements and the incomplete set of compounds, nearly all binary, that were calculated. The face also has to hold over one atom a nm² of each of its foreign elements, even if only in whole ligands, so a solid may be favoured within a window too. Of several, the one that gains most for each of its atoms is named, though another may be more stable. All four functionals put every checked deposition from a halide, a carbonyl or RuO4 too far uphill, by about half of its enthalpy's mean size, so a lack of growth, or etching, may be false even where they agree.", "doubt": "Its outcome depends on steps whose tops weren't found. The precursor's carbon has no sink in the model's main runs, so any that stays shuts the face, and limits the growth by assumption. A lack of deposition by the precursor alone, or a window's upper end, is therefore no sign that it's stable. In the other limit, if its carbon can also become graphite with no barrier, which may be too easy, the precursor alone first goes on depositing at 250 °C in rev-vdW-DF2. Only bare C atoms and chains become graphite, so any other fragments can jam the face, and delay that by over 100 K. RhCl3 (which is assumed to be as volatile as RhI3) leaves as fast as its vapour pressure in the model allows at 475 to 650 °C in rev-vdW-DF2; 550 to 650 °C in r²SCAN+rVV10; 525 to 650 °C in optB88-vdW. That rate is an upper bound, and the pressure can be several powers of ten off, so any etching, onset or end of growth there is unsure. At 250 °C in rev-vdW-DF2; 275 °C in r²SCAN+rVV10; 250 °C in optB88-vdW the face grows under a layer of RhCl3*, whose volatility is assumed and whose size is rough, so that growth may be false.", "rev-vdW-DF2": {"outcomes": {"50 to 225 °C": "no growth of Rh", "250 to 650 °C": "unlimited growth"}, "°C": [100, 150, 200, 250, 300, 350, 400], "Rh in a cycle": [0, 0.011, 0.022, 0.62, 4.3, 31, 230], "Rh from the precursor alone, with no sink for its carbon": [0.021, 0, 0.0092, 0.24, 3.5, 29, 220], "Rh from the precursor alone, if its residues can form solids, and its carbon graphite, with no barrier": [0.021, 0, 0.0092, 0.24, 3.5, 29, 220], "still_changing_in_the_last_cycle": "100 to 125 °C", "earlier_cycles_that_did_grow_where_the_last_doesn't,_if_ten_or_more": {"150 °C": 11, "225 °C": 17}, "C left in broken ligands by its first dose": [0, 0, 0, 0, 0, 0, 0], "at_225_°C_where_the_cycles_give_no_growth": {"left_on_each_nm2": {"N*": 7.2, "RhCl3*": 2.1, "Cl*": 1.9}, "most_limiting_step": "2 Cl* → Cl2(g), in the dose and purge of [RhCl(CO)2]2. Its barrier on the bare face is 4.38 eV. Made ten times faster both ways, it raises the growth a few cycles later from 0.12 to 0.22, the most of 10 tried that pile up no residue. Over the last 20 of 200 more cycles the mean growth is 0.22 with that haste, and 0.12 without."}}, "r²SCAN+rVV10": {"outcomes": {"50 to 250 °C": "no growth of Rh", "275 to 300 °C": "self-limited growth", "325 to 650 °C": "unlimited growth"}, "°C": [100, 150, 200, 250, 300, 350, 400], "Rh in a cycle": [0, 0, 0.0094, 0.045, 0.89, 3.9, 17], "Rh from the precursor alone, with no sink for its carbon": [0.019, 0, 0, 0.009, 0.17, 2.2, 15], "Rh from the precursor alone, if its residues can form solids, and its carbon graphite, with no barrier": [0.019, 0, 0, 0.009, 0.17, 2.2, 15], "still_changing_in_the_last_cycle": "125 °C", "earlier_cycles_that_did_grow_where_the_last_doesn't,_if_ten_or_more": {"150 °C": 10}, "C left in broken ligands by its first dose": [0, 0, 0, 0, 0, 0, 0], "at_250_°C_where_the_cycles_give_no_growth": {"left_on_each_nm2": {"N*": 7.7, "RhCl3*": 2.3, "Cl*": 1.2}, "most_limiting_step": "2 N* → N2*, in the dose and purge of NH3. Its barrier on the bare face is 2.75 eV. Made ten times faster both ways, it raises the growth a few cycles later from 0.045 to 0.12, the most of 10 tried that pile up no residue. Over the last 20 of 200 more cycles the mean growth is 0.13 with that haste, and 0.045 without."}}, "optB88-vdW": {"outcomes": {"50 to 225 °C": "no growth of Rh", "250 to 650 °C": "unlimited growth"}, "°C": [100, 150, 200, 250, 300, 350, 400], "Rh in a cycle": [0, 0.0099, 0.018, 0.55, 3.9, 24, 170], "Rh from the precursor alone, with no sink for its carbon": [0, 0, 0.006, 0.18, 2.6, 22, 160], "Rh from the precursor alone, if its residues can form solids, and its carbon graphite, with no barrier": [0, 0, 0.006, 0.18, 2.6, 22, 160], "earlier_cycles_that_did_grow_where_the_last_doesn't,_if_ten_or_more": {"225 °C": 15}, "C left in broken ligands by its first dose": [0, 0, 0, 0, 0, 0, 0], "at_225_°C_where_the_cycles_give_no_growth": {"left_on_each_nm2": {"N*": 7.2, "RhCl3*": 2.4, "Cl*": 1.1}, "most_limiting_step": "NH3* + N* → NH2* + NH*, in the dose and purge of NH3. Its barrier on the bare face is 1.16 eV. Made ten times faster both ways, it raises the growth a few cycles later from 0.1 to 0.21, the most of 9 tried that pile up no residue. Over the last 20 of 200 more cycles the mean growth is 0.2 with that haste, and 0.1 without."}}, "RPBE": {"outcomes": {"50 to 125 °C": "no growth of Rh", "150 to 650 °C": "unlimited growth"}, "°C": [100, 150, 200, 250, 300, 350, 400], "Rh in a cycle": [0, 0.19, 6.5, 89, 540, 1700, 2500], "Rh from the precursor alone, with no sink for its carbon": [0.0086, 0.23, 6.5, 89, 540, 1700, 2500], "Rh from the precursor alone, if its residues can form solids, and its carbon graphite, with no barrier": [0.0086, 0.23, 6.5, 89, 540, 1700, 2500], "still_changing_in_the_last_cycle": "50 °C", "C left in broken ligands by its first dose": [0, 0, 0, 0, 0, 0, 0], "at_125_°C_where_the_cycles_give_no_growth": {"left_on_each_nm2": {"Cl*": 4.4, "RhCl3*": 1.1}, "most_limiting_step": "RhCl3* → RhCl3(g), in the dose and purge of NH3. Its barrier on the bare face is 3.10 eV. Made ten times faster both ways, it raises the growth a few cycles later from 0.041 to 0.078, the most of 3 tried that pile up no residue. Over the last 20 of 200 more cycles the mean growth is 0.073 with that haste, and 0.041 without. The gas's vapour pressure may be what limits it."}}, "rev-vdW-DF2, if every adsorbate crowds every other": {"50 to 225 °C": "no growth of Rh", "250 to 650 °C": "unlimited growth"}, "rev-vdW-DF2, if a metal atom can join or leave the film with one halogen, as at a kink": {"50 to 200 °C": "no growth of Rh", "225 to 650 °C": "unlimited growth"}}, "one_simulated_cycle": {"about": "Cycle 58 of rev-vdW-DF2's simulation at 250 °C, on each nm². Only the largest amounts are given.", "doses": [{"dose": "[RhCl(CO)2]2", "gases_given_off_less_taken_up": {"CO(g)": 1.2, "RhCl(CO)2(g)": -0.62, "Cl2(g)": 0.24, "N2(g)": 0.0065}, "left_after_its_purge": {"N*": 6.9, "Cl*": 2.2, "RhCl3*": 2.0}}, {"dose": "NH3", "gases_given_off_less_taken_up": {"HCl(g)": 0.12, "NH3(g)": -0.041, "N2(g)": 0.014, "Cl2(g)": 0.0084}, "left_after_its_purge": {"N*": 6.9, "Cl*": 3.6, "RhCl3*": 1.5}}]}, "simulated_window_up_to_400_°C": {"rev-vdW-DF2": "none", "r²SCAN+rVV10": "275 to 300 °C", "optB88-vdW": "none", "RPBE": "none", "agreement": "The functionals disagree on whether there is one.", "rev-vdW-DF2, if every adsorbate crowds every other": "none", "rev-vdW-DF2, if the steps whose tops weren't found have no barrier": "200 to 250 °C", "rev-vdW-DF2, if a metal atom can join or leave the film with one halogen, as at a kink": "none", "what the precursor's own deposition leaves of each window if its carbon can also become graphite with no barrier": {"r²SCAN+rVV10": "275 to 300 °C"}}}